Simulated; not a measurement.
{"formula": "EuAcAl3O7", "space_group": "P2_1", "property": "band gap", "method": {"name": "HSE06, without phonons or spin–orbit coupling", "program": "our DFT code", "known_error": "In our tests on three rock-salt chalcogenides of divalent europium, HSE06's gap was 1 to 1.5 eV narrower than the measured one, and we have no test on its other compounds."}, "notes": ["The least direct gap is taken within one spin.", "With divalent europium this gap depends on the code: VASP's is usually about 0.3 eV narrower than our DFT code's.", "HSE06 with spin–orbit coupling isn't set up here for magnets.", "Spin–orbit coupling, which is left out, may change this gap.", "Coordinates of k are in the reciprocal axes of the conventional cell.", "The remaining notes are on the crystal's structure and ground state.", "r²SCAN can make the volume of a compound of divalent Eu 5% too small.", "r²SCAN puts europium's filled 4f states too high, so the real gap may be much wider than r²SCAN's.", "r²SCAN can choose the wrong magnetic order, or give one to a crystal that really has none."], "caution": "The crystal's structure or ground state is in some doubt; see the notes after the results.", "values": {"band_gap_eV": 1.95, "gap_type": "indirect, but nearly direct", "valence_top_at": "zone-boundary point k = (0.5, 0, 0)", "conduction_bottom_at": "Γ", "least_direct_gap_eV": 1.97, "least_direct_gap_at": "Γ", "band_gap_with_spin_orbit_eV": null}, "structure": {"cell": {"a": 5.302, "b": 7.955, "c": 7.944, "beta": 90.35}, "sites": [["Eu", "2a", 0.0132, 0, 0.4185], ["Al", "2a", 0.4628, 0.4797, 0.8874], ["Al", "2a", 0.4653, 0.1943, 0.6025], ["Al", "2a", 0.4998, 0.3368, 0.2458], ["Ac", "2a", 0.0055, 0.6751, 0.0943], ["O", "2a", 0.2078, 0.6925, 0.3863], ["O", "2a", 0.2103, 0.9738, 0.1045], ["O", "2a", 0.3099, 0.4155, 0.0775], ["O", "2a", 0.3171, 0.675, 0.8451], ["O", "2a", 0.3177, 0.0058, 0.6746], ["O", "2a", 0.3235, 0.2444, 0.4078], ["O", "2a", 0.332, 0.342, 0.7405]], "relaxed_in": "r²SCAN", "starting_structure": "a guess, made by putting other elements into another crystal's structure, and relaxing or resizing it with learned potentials"}, "ground_state": {"method": "r²SCAN", "program": "our DFT code", "energy_above_hull_meV_per_atom": 0, "band_gap_eV": 0.08, "band_gap_with_spin_orbit_eV": 0.0, "magnetic_order": "ferromagnetic", "kind_of_order_is_decided_in_this_method": false}, "notes_on_the_results": {"notes": ["Both edges belong to the majority spin.", "The remaining notes are on the crystal's structure and ground state.", "The magnetic order is undecided, since the lowest states are too close to rank with confidence."]}, "run_times": {"this_property": ["Our DFT code, HSE06 single point with band energies (24 atoms, 24 k-points, bands at 4 k-points, spin-polarised): 87 s on 32 vCPUs (Intel Xeon)."]}}